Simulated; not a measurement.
{"formula": "SrCa2SiO", "space_group": "P4/mmm", "property": "orbital make-up of the electronic states", "method": {"name": "r²SCAN, with Löwdin's projections of the states", "program": "our DFT code", "known_error": "In our tests on 61 crystals, our DFT code and VASP agreed within 0.05 eV on a centre and 1 point on a share nine times in ten, but another choice of orbitals often changes a share by 10 to 60% of itself, and typically moves a centre by 0.1 eV, or by 0.3 for an early metal's d and 0.7 for a metal's p."}, "notes": ["Our DFT code projects the states on free atoms' orbitals, made orthogonal by Löwdin's method, and our own script averages over energy, so counts and shares are approximate.", "A shell's centre is the mean energy of the middle 80% of its filled states, over all its element's atoms, and its marks are the means around their 10% and 90% points. Its count includes its share of the bonds, so a formally empty shell has one too.", "What a shell has below the lowest energy that is counted, as in the 2s bands of N, O and F, is left out, so its count can be short.", "Energies are from the Fermi level, and states are counted down to −12 eV. A shell may have gaps between its marks, so its centre is a mean and needn't be a level. Weight in a distant band can pull a mark far out, and the centre too.", "Densities of states are of both spins, and are converged to about 5%, except beside narrow peaks and in dips. Those at the Fermi level are averaged over about 0.1 eV, so beside a steep edge they take in its tail.", "The rest of the states lies in shells that aren't named, such as most elements' outer s, or in no orbital, as between the atoms. Most metals' empty p shells aren't projected on, so their neighbours' counts and shares take in part of that weight.", "The empty d shells of Sr and Ca are projected on for the shares, and not for the counts.", "The d shells of Sr and Ca are wide enough to take in part of the neighbours' states, so their weight at the Fermi level can be too high."], "caution": "The crystal's structure or ground state is in some doubt; see the notes after the results.", "values": {"filled_shells": {"Si 3p": {"electrons_per_atom": 4.4, "centre_eV": -1.59, "lower_mark_eV": -2.4, "upper_mark_eV": -0.9}, "O 2p": {"electrons_per_atom": 5.4, "centre_eV": -5.09, "lower_mark_eV": -5.6, "upper_mark_eV": -4.4}}, "states_at_the_fermi_level_per_eV_per_atom": 0.006, "mean_states_per_eV_per_atom_in_ranges_from_the_fermi_level": {"−1.5 to 0 eV": 0.36, "−0.3 to 0 eV": 0.01, "0 to 0.3 eV": 0.014, "0 to 1.5 eV": 0.28}, "shares_at_the_fermi_level_percent": {"Ca 3d": 37, "Si 3p": 36, "Sr 4d": 17, "the rest": 9}, "states_at_the_fermi_level_per_eV_per_atom_of_its_element": {"Sr 4d": 0.005, "Ca 3d": 0.005, "Si 3p": 0.01, "O 2p": 0.0}}, "structure": {"cell": {"a": 4.755, "c": 4.947}, "sites": [["Sr", "1a", 0, 0, 0], ["Ca", "2e", 0, 0.5, 0.5], ["Si", "1c", 0.5, 0.5, 0], ["O", "1b", 0, 0, 0.5]], "relaxed_in": "r²SCAN", "starting_structure": "a calculated one from the Alexandria database"}, "ground_state": {"method": "r²SCAN", "program": "our DFT code", "energy_above_hull_meV_per_atom": 60, "magnetic_order": "none"}, "notes_on_the_results": {"notes": ["Within 1.5 eV of the Fermi level the density of states, per eV and atom and averaged over about 0.1 eV, is highest (1.01) at the upper end of that range. Within 1.5 eV of the Fermi level it is lowest (0.005) at −0.05 eV.", "The remaining notes are on the crystal's structure and ground state.", "The ground state's bands, in r²SCAN, touch or overlap only slightly, and that functional can close a real gap."]}, "run_times": {"this_property": ["Our DFT code, r²SCAN single point with density of states, 2 runs (5 atoms, 448 k-points, 2,548-point k-mesh for the density of states): 21 s each on 4 vCPUs (AMD EPYC).", "Of these, the runs added for the analysis of the shells (methods run: r²SCAN) used 84 vCPU-seconds.", "Of these, the runs added for the analysis of the Fermi level (methods run: r²SCAN) used 84 vCPU-seconds.", "A calculation may also rest on runs that weren't added for it."]}}